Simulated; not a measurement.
{"property": "core-level binding energies and their shifts (XPS)", "surface": "bare α-Al₂O₃(0001)", "species": "H2O2 (hydrogen peroxide), adsorbed whole. 1 of its O is bonded to 1 Al of the surface. It donates 1 hydrogen bond.", "structure_from": "r²SCAN+rVV10 in our DFT code relaxed it, after a search with a learned potential. It's the lowest structure found in which the adsorbate stays whole, and its reactions, which may lead lower, weren't searched for. In that functional it lies at -1.60 eV from the clean slab and the free adsorbate.", "series": ["Core levels after adsorption of oxidants on bare α-Al₂O₃(0001), changing the oxidant", "Core levels after adsorption of H2O2 on bare oxides, changing the oxide", "Core levels after adsorption of H2O2 on α-Al₂O₃(0001), changing how the surface is ended"], "slab": "The slab was cut from the bulk crystal, with 4 Al–O₃–Al layers, of which the lowest is held. Its back is bare and relaxed. Here its cell has 56 Al, 86 O and 2 H in all, on 1.37 nm², which makes 0.73 of the added species per nm².", "definition": "A binding energy is the energy that takes one electron out of that atom's core shell, with the other electrons relaxed and the nuclei held, as in the main line of an X-ray photoelectron spectrum (XPS). It counts from the clean face's vacuum level, with the substrate's own lines held where they are on the clean face, as spectra are aligned in practice. A measured spectrum counts from the sample's Fermi level, and so lies several eV lower, so it's the distances between the lines here, the substrate's included, that compare with one. A shift is this line less the other, so that a positive one is a higher binding energy. Its initial-state part is the change in the depth of the shell's Kohn–Sham level without a hole, and its final-state part is the rest, which is negative where the hole is better screened. Satellites, multiplets and vibrations are left out.", "method": "Plane-wave PAW DFT in VASP 6.6.1, in r²SCAN, HSE06 and PBEsol, all on that one structure, with a cutoff of 450 eV, real-space projectors, Gaussian smearing of 0.05 eV, the Γ point, and the Coulomb kernel cut off across the vacuum. The PAW files are Al_GW, O and H. Each energy is the difference of two self-consistent total energies, with and without the hole (ΔSCF). The hole is spherical and has no spin, and the rest of the core is frozen. The runs have no spin. The electron leaves the slab. Our own classical correction turns the thin slab, with a hole in every cell, into a thick solid with one hole. It treats the hole as a charge in a layered dielectric (after Komsa and Pasquarello, Phys. Rev. Lett. 110, 095505, 2013), whose permittivity is the slab's own answer to a field in r²SCAN. With a hole the bands' fillings are held, with few or no empty bands, so VASP's warnings of too few bands and of their order are expected. The energy is minimised until a step gains under 3 meV, or for at most 16 steps (twice, if those still gain over 30), in PBEsol from the ground state's orbitals, and then in each other functional from the last one's. That aims at the state which grows out of the ground state, though where the hole pulls an empty level down, electrons can drift into it. Charges are Bader's, from critic2, and count the hole's own. They're only a rough guide to a shift, since a hole makes its atom's basin swell, and the border between two atoms of one element moves easily. So a species' gain of Bader electrons overstates what the hole draws from the slab, most of all where its atom is bonded to the surface. A bond here is a distance within about 0.4 Å of the sum of two covalent radii.", "scale": "The calculation gives only differences, so each functional is made to match one measured line of each element, which no shift depends on: O 1s at 539.9 eV in H2O gas (as given by Ozaki et al., 2016); Al 2p3/2 at 72.7 eV from the Fermi level in aluminium (as given by Preobrajenski et al., 2021), with HSE06 made to match r²SCAN on AlCl3 gas instead. ", "known_errors": "Our lab check was on OH, water and small molecules on oxides, half of them on TiO₂. r²SCAN missed 14 measured shifts between two lines of one element in one sample by 0.30 eV on average, or 11% of their mean size (HSE06 by 0.31 eV and PBEsol by 0.29 eV), and by 1.1 at most, and had the right sign in 14 of the 14 of 0.2 eV or more. It missed 4 distances between lines of unlike elements by 0.34 eV on average, or 0.16% (HSE06 by 0.26 eV and PBEsol by 0.53 eV), and by 0.5 at most. That met our own marks. The scale of Al is set in a metallic crystal, and carries over to other materials less well. On such scales r²SCAN's binding energies of gases were off from measurements by -0.1 to +0.1 eV for Sn, -1.2 to -0.3 eV for Ti, -1.1 to -0.3 eV for Cr, +0.3 to +0.4 eV for Fe and +0.2 to +0.9 eV for Co (at most 0.3%), and no other element was tested. A distance between such a line and another element's has that error too, and shifts between like compounds should be surer. On the molecules by which we chose the PAW files, r²SCAN's shifts differed on average from those of all-electron PySCF, whose whole core relaxes, by 0.03 eV for O (2%; 8 molecules; 0.05 eV in the final-state part alone) and 0.15 eV for Al (6%; 6 molecules; 0.09 eV in the final-state part alone). In tests on a few insulators and semiconductors, a line moved by 0.03 eV on average and 0.16 at most with the holes twice as far apart, at the same coverage (21 holes, in PBEsol); by 0.03 eV on average and 0.10 at most with a thicker slab (9 holes, in PBEsol); by 0.01 eV on average and 0.08 at most with a finer k-mesh (15 holes, in PBEsol); by 0.03 eV on average and 0.13 at most with a cutoff of 600 eV and exact projectors (9 holes, in r²SCAN). Between our thin slabs of one compound, the distance of the substrate's own lines from each other varies by up to about 0.4 eV (0.7 in SrTiO₃). No shift of a surface species from a free molecule was checked against measurements, and such a one also has the error of the face's vacuum level. The lines are for this coverage, and include the field of the species in the other cells. In three PBEsol tests outside metals, a quarter of the coverage moved a line by 0.14 to 0.37 eV, or 14 to 27% of the species' change to the vacuum level. A line also depends on its structure: bonds 0.02 Å shorter moved one molecule's Hf 4f by 0.22 eV.", "substrate": {"about": "Its own lines are of a hole on one atom near the clean slab's middle, which is only 3 Å under its outermost atoms, moved by their initial-state shifts to the mean of that element's atoms there.", "binding_energy_eV": {"Al 2p3/2": {"r²SCAN": 78.69, "HSE06": 78.57, "PBEsol": 78.47}, "O 1s": {"r²SCAN": 535.34, "HSE06": 535.24, "PBEsol": 535.46}}, "electronic_permittivity_in_the_slab's_middle_in_r²SCAN": 3.2, "change_of_the_vacuum_level_from_the_clean_face's_in_r²SCAN_eV": 0.09}, "lines": [{"line": "O 1s", "atom": "O1", "which_is": "O in H2O2, bonded to H and O, and to Al of the surface", "atoms_like_it_with_itself": 1, "bond_lengths_ang": {"H": [0.98], "O": [1.46], "surface Al": [1.93]}, "height_over_the_clean_face's_outermost_heavy_atom_ang": 2.1, "rerun": "So r²SCAN and HSE06 were run again from r²SCAN's own ground state, which stops sooner, with less of that transfer, and those are the values here. Where a transfer is real, the first value may be the better one. PBEsol's correction for the images takes the new dipole too. At first r²SCAN gave 540.44 eV.", "doubt": "Its energy was slow to settle, probably as electrons drifted into a level that the hole pulls down. So every functional's value may include some or all of that transfer, and a measured line may be split, or lie higher. ", "binding_energy_eV": {"r²SCAN": 540.77, "HSE06": 540.87, "PBEsol": 540.69}, "shifts": [{"from": "the substrate's own line", "eV": {"r²SCAN": 5.43, "HSE06": 5.64, "PBEsol": 5.23}, "initial-state_part_in_r²SCAN_eV": 4.65, "final-state_part_in_r²SCAN_eV": 0.78}, {"from": "free H2O2's O bonded to H and O", "eV": {"r²SCAN": -0.11, "HSE06": -0.02, "PBEsol": -0.28}, "initial-state_part_in_r²SCAN_eV": 1.82, "final-state_part_in_r²SCAN_eV": -1.93}], "in_r²SCAN": {"bader_charge_without_and_with_the_hole_e": [-0.79, -0.55], "species'_gain_of_bader_electrons_with_the_hole": 0.42, "correction_for_the_hole's_images_already_included_eV": 2.32}}, {"line": "O 1s", "atom": "O2", "which_is": "O in H2O2, bonded to H and O", "atoms_like_it_with_itself": 1, "bond_lengths_ang": {"H": [1.0], "O": [1.46]}, "hydrogen_bonds": ["donated to O, 1.72 Å from the H"], "height_over_the_clean_face's_outermost_heavy_atom_ang": 2.4, "binding_energy_eV": {"r²SCAN": null, "HSE06": null, "PBEsol": null}}, {"line": "Al 2p3/2", "atom": "Al3", "which_is": "surface Al bonded to 3 O, and to O of the species", "atoms_like_it_with_itself": 1, "bond_lengths_ang": {"O": [1.7, 1.71, 1.73], "species O": [1.93]}, "height_over_the_clean_face's_outermost_heavy_atom_ang": 0.3, "binding_energy_eV": {"r²SCAN": 78.84, "HSE06": 78.79, "PBEsol": 78.73}, "shifts": [{"from": "the substrate's own line", "eV": {"r²SCAN": 0.15, "HSE06": 0.22, "PBEsol": 0.25}, "initial-state_part_in_r²SCAN_eV": -0.32, "final-state_part_in_r²SCAN_eV": 0.47}], "in_r²SCAN": {"bader_charge_without_and_with_the_hole_e": [2.47, 2.96], "correction_for_the_hole's_images_already_included_eV": 2.19}}], "agreement_of_the_functionals": {"shifts_whose_sign_they_agree_on": 2, "shifts_whose_sign_they_disagree_on": 0, "other_shifts_within_0.1_eV_of_zero_in_one_or_more": 1, "their_mean_span": "0.25 eV, or 13% of the shifts' mean size"}, "clean_face's_top_atoms'_binding_energies_in_r²SCAN_eV": ["Al bonded to 3 O, 0.0 Å deep: 79.04", "O bonded to 3 Al, 0.1 Å deep: 535.48", "Al bonded to 6 O, 1.0 Å deep: 78.19", "Al bonded to 6 O, 1.3 Å deep: 78.65"], "structure": {"about": "In Å, with z along the outward normal. The atoms with lines are numbered, and the rest of the species and the slab's nearest atoms follow.", "cell_ang": [[12.576, 0.0, 0.0], [-6.288, 10.891, 0.0], [0.0, 0.0, 20.0]], "atoms": ["O1 0.00 0.00 0.00", "O2 -1.37 -0.37 0.33", "Al3 0.03 0.58 -1.84", "H 0.47 -0.86 -0.02", "H -1.71 -0.52 -0.60", "O -0.26 2.21 -2.24", "O 1.58 -0.01 -2.26", "O -1.28 -0.47 -2.27", "O 0.62 -2.42 -2.20", "O -3.84 -0.88 -2.23", "O -2.90 1.53 -2.23", "Al 2.70 1.09 -3.11", "Al -1.77 2.63 -3.10", "O 1.32 1.57 -4.40", "Al -2.68 0.06 -3.41", "Al -0.88 -2.01 -3.12", "O 0.23 -1.06 -4.39", "O -1.51 1.20 -4.40", "O 2.31 2.61 -2.23", "O -2.00 -3.11 -2.24", "Al 0.91 3.15 -3.38", "Al 1.80 -1.49 -3.39", "Al -3.59 -2.55 -2.16", "Al 0.01 0.57 -5.26"]}, "run_times": ["the ground state of a slab in VASP, in PBEsol and then r²SCAN and then HSE06, with its answer to a field (144 atoms): 1,461 s on 16 vCPUs (AMD EPYC).", "a core hole of a slab in VASP, in PBEsol and then r²SCAN and then HSE06, 3 runs (144 atoms): 760 to 3,262 s each on 16 vCPUs (AMD EPYC, Intel Xeon).", "a core hole of a slab in VASP, in r²SCAN and then HSE06 (144 atoms): 1,929 s on 16 vCPUs (Intel Xeon)."]}